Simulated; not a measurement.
{"material": "amorphous SiO₂/largely crystalline HfO₂ with an oxide layer of 50% In and 50% Th", "family": "dipole layers between amorphous silica and largely crystalline hafnia", "design": {"dopant": "Th", "codopant": "In", "share": 50}, "added_cations_1e14_per_cm2": {"In": 3.63, "Th": 3.63}, "method": "Learned potentials made this structure. NEP89 quenched the two films, and PET-MAD relaxed them, and then, with every mass set to 25 u, melted the middle of the stack at 5000 K, held it at 3200 K for 4.5 ps, cooled it to 1400 K in 9 ps and then to 100 K, and relaxed it. r²SCAN at 500 eV (PAW, Γ point, dipole correction) then relaxed it for up to 12 steps, towards 0.12 eV/Å. Atoms tagged 0 stayed where the potentials put them, and those tagged 2 moved as one body. The undoped stacks' and crystalline oxides' values were calculated beforehand in the DFT code, with the same PAW files. A threshold shift is the vacuum step of a blank, which is the same stack with a layer of HfO₂, less this stack's.", "check_against_measurements": "This method missed its check: for six elements, differences between mean shifts were 0.32 V off, where 0.25 was allowed and predicting no change gives 0.44. That supports a large change's direction, and not its size. The other quantities are unchecked. No measured shift was compared for In. No measured shift was compared for Th.", "limits": "There is no silicon channel, gate metal or fixed charge, and the layer was put at the interface by hand. The potentials have no explicit long-range electrostatics. PET-MAD's energies favour large dipoles more than r²SCAN's do, so it probably exaggerates differences between layers. The slab's free faces can set its gap. The melt's height is fixed by an assumed volume for each oxide, which the added thickness mostly repeats.", "note": "This is one small glass. Its step scatters from glass to glass by 0.6 to 1.2 V, depending on the layer, so only the mean of many is a prediction. A state's shares are as the DFT code divides it among the atoms, and another division would give other shares.", "zero_of_the_shifts": "The blank only adds HfO₂ to HfO₂, which should shift nothing, yet its vacuum step lies 0.26 ± 0.05 V from that of the stack with no layer, for an unknown cause. So the zero of these shifts is unsure by about that much, and those from the blank were mostly more negative than the measured ones. This layer's mean shift is negative from the blank and positive from the stack with no layer, so the calculation doesn't show which way it moves a threshold.", "threshold_shift_of_all_cells_V": {"mean": -0.2, "standard_error": 0.065, "cells": 126, "mean_from_the_stack_with_no_layer": 0.063}, "r2SCAN": {"vacuum_step_hafnia_less_silica_eV": -0.975, "slab_gap_eV": 3.489, "highest_filled_state_shares": {"O": 0.94, "Si": 0.0, "Hf": 0.05, "Th": 0.01, "In": 0.0}, "lowest_empty_state_shares": {"O": 0.57, "Si": 0.04, "Hf": 0.04, "Th": 0.04, "In": 0.32}, "threshold_shift_V": -0.44, "largest_force_left_eV_per_angstrom": 0.09, "dopants": {"In": {"effective_coordination_number": 3.93, "oxygen_bond_angstrom": 2.073, "share_of_its_oxygens_on_Si": 0.47, "share_of_its_oxygens_on_Hf": 0.4}, "Th": {"effective_coordination_number": 5.48, "oxygen_bond_angstrom": 2.333, "share_of_its_oxygens_on_Si": 0.3, "share_of_its_oxygens_on_Hf": 0.6}}, "Si_O_Si_bridges": 41, "oxygens_on_one_Si": 14, "O_O_bonds": 0}, "structure_from_the_learned_potentials": {"cell_angstrom": [10.5, 10.5, 29.0], "elements": "O O O O O Si Si O Si Si Si O Si Si O O O Si O Si Si O O Si Si Si O O O O O Si O O O O O O O O Si O O O Si O O O O O O O O Si O O O Si Si O Si Si Si O Si O Si O O O O O Hf O O O Hf O Hf O O O O O O O Hf O O O Hf Hf O O O O Hf O O O O O O Hf Hf O Hf O Hf O O Hf O O Hf Hf O O Hf O Hf O Hf O Hf O Hf O O Hf O Hf O O Hf O O O O O O O Hf Hf O O Th In O In Th In O In O O Th Th O O O O O O O O", "tags": "1010110000001111001011010011000100110011101000010101110010110100101101102112222212121122122122212121111111122221112221122112111222121212212112111111111111111111111111", "positions_angstrom": [[9.449, 7.42, 10.167], [6.463, 9.793, 5.224], [8.67, 6.061, 12.257], [7.145, 3.904, 5.605], [7.274, 5.543, 14.34], [9.352, 0.771, 8.982], [5.062, 9.721, 6.062], [4.737, 3.018, 6.148], [2.286, 0.317, 6.142], [1.471, 7.931, 7.411], [6.609, 5.971, 8.497], [3.157, 4.156, 7.878], [2.942, 3.526, 14.536], [8.611, 6.099, 10.639], [1.257, 8.04, 9.007], [2.944, 3.662, 12.891], [5.326, 6.929, 8.123], [5.747, 4.28, 6.34], [2.779, 5.028, 15.137], [3.699, 2.698, 7.338], [0.174, 8.482, 10.106], [4.479, 3.747, 10.778], [3.79, 0.089, 5.506], [3.412, 4.661, 11.649], [8.681, 3.822, 6.173], [6.807, 9.943, 8.491], [10.11, 10.024, 9.764], [6.747, 7.699, 12.404], [4.597, 8.189, 5.952], [6.177, 4.528, 7.89], [0.676, 4.201, 8.517], [4.036, 2.302, 10.092], [8.748, 3.639, 7.793], [8.982, 10.395, 5.285], [4.288, 2.894, 15.218], [7.071, 6.057, 10.054], [1.889, 9.407, 6.853], [8.011, 6.479, 7.776], [9.828, 2.165, 9.708], [7.726, 0.697, 8.997], [2.129, 4.037, 9.18], [4.516, 2.015, 8.557], [4.419, 1.06, 10.945], [9.978, 0.842, 7.501], [9.97, 1.032, 5.885], [5.452, 10.163, 7.601], [8.366, 7.775, 5.462], [2.378, 2.544, 9.861], [2.732, 6.909, 7.158], [0.976, 8.728, 11.495], [0.962, 0.732, 5.277], [3.263, 4.314, 17.608], [6.79, 2.249, 12.823], [2.572, 5.564, 16.659], [9.45, 2.54, 5.526], [2.49, 1.681, 7.015], [6.45, 10.258, 12.188], [7.912, 9.303, 5.803], [6.031, 8.849, 11.46], [6.469, 9.044, 9.867], [9.066, 6.73, 6.517], [7.777, 6.837, 13.384], [4.341, 6.862, 6.813], [4.889, 5.607, 5.908], [7.557, 0.811, 12.82], [9.337, 5.275, 5.835], [9.742, 3.674, 9.054], [1.775, 2.5, 14.972], [0.046, 7.358, 6.847], [2.271, 5.016, 10.472], [9.278, 4.702, 10.189], [7.828, 9.237, 7.437], [9.573, 9.584, 22.236], [9.779, 6.327, 20.075], [0.836, 3.79, 19.142], [0.186, 0.834, 21.957], [6.904, 7.833, 23.327], [5.753, 2.584, 23.766], [4.314, 2.582, 22.247], [2.945, 9.575, 23.709], [0.229, 8.428, 18.103], [0.501, 6.084, 23.772], [3.699, 2.603, 20.149], [5.754, 6.087, 23.766], [6.136, 2.653, 18.951], [6.535, 1.175, 16.961], [6.905, 4.334, 23.332], [2.944, 6.078, 23.72], [8.326, 4.052, 19.126], [0.186, 4.332, 21.96], [9.57, 2.584, 22.239], [1.163, 7.987, 19.815], [2.908, 0.832, 21.761], [5.434, 4.332, 21.95], [2.945, 2.574, 23.725], [1.858, 6.228, 19.472], [9.572, 6.084, 22.235], [9.83, 1.746, 17.135], [0.501, 2.581, 23.776], [8.242, 0.966, 18.965], [9.679, 9.295, 20.137], [8.485, 7.794, 14.478], [9.09, 9.719, 16.592], [2.981, 0.68, 19.567], [8.094, 2.639, 17.664], [6.246, 7.327, 16.516], [7.324, 5.648, 16.527], [5.435, 7.83, 21.941], [4.316, 6.08, 22.246], [2.911, 7.82, 21.761], [8.192, 2.588, 23.704], [8.377, 7.722, 19.454], [3.865, 1.404, 17.812], [4.983, 9.572, 17.383], [1.653, 7.829, 23.346], [1.652, 4.329, 23.352], [8.161, 4.334, 21.747], [0.976, 5.821, 16.875], [4.989, 3.051, 17.112], [8.161, 0.838, 21.747], [6.902, 0.834, 23.33], [6.812, 6.543, 19.798], [9.964, 10.476, 18.358], [8.192, 9.584, 23.697], [2.659, 4.357, 19.649], [9.053, 4.339, 16.76], [6.206, 0.404, 18.831], [2.909, 4.322, 21.768], [0.502, 9.582, 23.773], [4.318, 9.58, 22.238], [0.002, 10.351, 14.113], [1.654, 0.83, 23.348], [2.696, 9.054, 19.249], [0.189, 7.834, 21.952], [6.468, 4.59, 19.835], [5.754, 9.584, 23.76], [8.193, 6.088, 23.699], [4.77, 10.053, 20.038], [8.163, 7.832, 21.745], [1.4, 10.353, 16.347], [4.425, 5.636, 20.074], [5.432, 0.834, 21.945], [10.148, 5.144, 18.319], [0.167, 1.444, 15.344], [9.585, 2.584, 14.137], [2.398, 0.389, 12.905], [0.222, 8.384, 15.612], [3.434, 10.484, 16.227], [3.4, 6.897, 17.02], [2.776, 7.819, 12.511], [6.901, 9.475, 15.832], [4.427, 0.432, 12.843], [4.434, 8.86, 11.775], [7.74, 3.432, 14.181], [3.817, 6.08, 12.232], [7.077, 9.076, 18.678], [4.825, 7.625, 18.542], [0.536, 0.601, 12.093], [5.885, 4.972, 17.859], [8.863, 0.684, 11.909], [4.799, 10.215, 14.727], [6.817, 3.522, 16.11], [7.725, 0.345, 14.348], [1.78, 7.91, 14.261], [1.082, 0.741, 19.197], [8.646, 6.682, 17.697]]}, "structure_after_r2SCAN": {"cell_angstrom": [10.5, 10.5, 29.0], "elements": "O O O O O Si Si O Si Si Si O Si Si O O O Si O Si Si O O Si Si Si O O O O O Si O O O O O O O O Si O O O Si O O O O O O O O Si O O O Si Si O Si Si Si O Si O Si O O O O O Hf O O O Hf O Hf O O O O O O O Hf O O O Hf Hf O O O O Hf O O O O O O Hf Hf O Hf O Hf O O Hf O O Hf Hf O O Hf O Hf O Hf O Hf O Hf O O Hf O Hf O O Hf O O O O O O O Hf Hf O O Th In O In Th In O In O O Th Th O O O O O O O O", "tags": "1010110000001111001011010011000100110011101000010101110010110100101101102112222212121122122122212121111111122221112221122112111222121212212112111111111111111111111111", "positions_angstrom": [[9.449, 7.44, 10.1], [6.463, 9.793, 5.224], [8.684, 6.204, 12.233], [7.145, 3.904, 5.605], [7.139, 5.867, 14.216], [9.318, 0.798, 8.967], [5.062, 9.721, 6.062], [4.737, 3.018, 6.148], [2.286, 0.317, 6.142], [1.471, 7.931, 7.411], [6.609, 5.971, 8.497], [3.157, 4.156, 7.878], [2.857, 3.839, 14.359], [8.617, 6.134, 10.619], [1.265, 8.084, 8.997], [2.959, 3.926, 12.724], [5.326, 6.929, 8.123], [5.747, 4.28, 6.34], [2.607, 5.359, 14.896], [3.699, 2.698, 7.338], [0.156, 8.516, 10.075], [4.504, 3.997, 10.62], [3.79, 0.089, 5.506], [3.438, 4.919, 11.502], [8.681, 3.822, 6.173], [6.807, 9.943, 8.491], [10.043, 10.026, 9.712], [6.758, 7.873, 12.31], [4.597, 8.189, 5.952], [6.177, 4.528, 7.89], [0.676, 4.201, 8.517], [4.106, 2.484, 10.071], [8.748, 3.639, 7.793], [8.982, 10.395, 5.285], [4.217, 3.292, 15.071], [7.077, 6.06, 10.047], [1.889, 9.407, 6.853], [8.011, 6.479, 7.776], [9.856, 2.183, 9.666], [7.699, 0.742, 8.94], [2.13, 4.101, 9.168], [4.516, 2.015, 8.557], [4.63, 1.316, 10.943], [9.978, 0.842, 7.501], [9.97, 1.032, 5.885], [5.452, 10.163, 7.601], [8.366, 7.775, 5.462], [2.424, 2.649, 9.915], [2.732, 6.909, 7.158], [0.946, 8.815, 11.45], [0.962, 0.732, 5.277], [3.164, 4.794, 17.373], [6.783, 2.554, 12.577], [2.481, 6.006, 16.389], [9.45, 2.54, 5.526], [2.49, 1.681, 7.015], [6.523, 10.435, 12.187], [7.912, 9.303, 5.803], [6.036, 9.056, 11.457], [6.47, 9.114, 9.866], [9.066, 6.73, 6.517], [7.788, 7.078, 13.294], [4.341, 6.862, 6.813], [4.889, 5.607, 5.908], [7.572, 1.128, 12.676], [9.337, 5.275, 5.835], [9.74, 3.699, 9.053], [1.709, 2.77, 14.744], [0.046, 7.358, 6.847], [2.259, 5.189, 10.355], [9.287, 4.723, 10.199], [7.828, 9.237, 7.437], [9.482, 10.159, 22.005], [9.742, 6.886, 19.854], [0.76, 4.363, 18.948], [0.095, 1.409, 21.726], [6.813, 8.409, 23.096], [5.662, 3.159, 23.535], [4.223, 3.157, 22.016], [2.854, 10.15, 23.478], [0.126, 8.907, 17.947], [0.41, 6.659, 23.541], [3.626, 3.165, 19.911], [5.663, 6.662, 23.535], [6.082, 3.156, 18.785], [6.47, 1.631, 16.823], [6.814, 4.91, 23.101], [2.853, 6.654, 23.489], [8.26, 4.588, 18.911], [0.095, 4.907, 21.729], [9.479, 3.159, 22.008], [1.1, 8.508, 19.64], [2.817, 1.407, 21.53], [5.342, 4.907, 21.719], [2.854, 3.15, 23.494], [1.864, 6.805, 19.232], [9.481, 6.659, 22.004], [9.781, 2.259, 16.937], [0.41, 3.156, 23.545], [8.207, 1.489, 18.778], [9.592, 9.85, 19.924], [8.518, 8.044, 14.361], [9.073, 10.243, 16.383], [2.9, 1.214, 19.357], [8.042, 3.121, 17.484], [6.181, 7.809, 16.372], [7.242, 6.114, 16.338], [5.344, 8.405, 21.71], [4.225, 6.655, 22.015], [2.82, 8.395, 21.53], [8.101, 3.163, 23.473], [8.325, 8.258, 19.202], [3.776, 1.895, 17.616], [4.885, 10.05, 17.247], [1.562, 8.404, 23.115], [1.56, 4.904, 23.121], [8.07, 4.909, 21.516], [0.9, 6.323, 16.649], [4.916, 3.527, 16.954], [8.07, 1.413, 21.516], [6.811, 1.41, 23.099], [6.77, 7.062, 19.554], [9.939, 11.002, 18.155], [8.101, 10.16, 23.466], [2.588, 4.901, 19.419], [8.972, 4.837, 16.554], [6.16, 0.918, 18.701], [2.818, 4.897, 21.537], [0.411, 10.157, 23.542], [4.227, 10.155, 22.007], [-0.036, 10.667, 13.945], [1.562, 1.405, 23.117], [2.591, 9.608, 19.002], [0.098, 8.41, 21.721], [6.408, 5.112, 19.635], [5.662, 10.159, 23.529], [8.102, 6.663, 23.468], [4.677, 10.569, 19.866], [8.072, 8.407, 21.514], [1.29, 10.775, 16.242], [4.358, 6.18, 19.846], [5.34, 1.409, 21.714], [10.05, 5.668, 18.092], [0.02, 1.811, 15.137], [9.509, 3.04, 14.006], [2.437, 0.54, 12.773], [0.158, 8.757, 15.51], [3.318, 10.935, 16.098], [3.34, 7.33, 16.703], [2.788, 8.057, 12.503], [6.849, 9.961, 15.741], [4.45, 0.69, 12.796], [4.451, 9.101, 11.778], [7.606, 3.742, 14.023], [3.832, 6.351, 12.052], [7.05, 9.62, 18.428], [4.69, 8.083, 18.302], [0.568, 0.718, 11.932], [5.792, 5.453, 17.663], [8.875, 0.941, 11.774], [4.785, 10.633, 14.689], [6.734, 3.953, 15.955], [7.738, 0.844, 14.252], [1.8, 8.258, 14.229], [1.009, 1.323, 19.021], [8.6, 7.206, 17.451]]}, "run_times": ["melt and quench of 2 cells with the learned potential PET-MAD, 64 runs (166 atoms): 2,127 to 7,478 s each on 4 vCPUs (AMD EPYC, Intel Xeon).", "r²SCAN relaxation, 128 runs (166 atoms): 109 to 1,569 s each on 16 vCPUs (AMD EPYC, Intel Xeon).", "HSE06 single point, 4 runs (166 atoms): 486 to 1,029 s each on 16 vCPUs (AMD EPYC, Intel Xeon)."]}